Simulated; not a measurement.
{"formula": "AuSbTe", "space_group": "P3m1", "property": "Bader charges", "method": {"name": "r²SCAN+rVV10, with Bader's analysis of the density", "program": "our DFT code", "known_error": "In our tests on over 100 crystals, our DFT code's and VASP's mean charges of an element differed by 0.01 e in the median, and by about 0.3 e at most, in perchlorates, where our DFT code's match a calculation with all the electrons."}, "notes": ["A Bader charge is not an oxidation state: in a salt it's usually smaller, and in an alloy it also counts how the atoms share the space.", "Our own script averages the atoms' charges, and gives any maximum of the density on a bond between two like atoms of a non-metal or metalloid to those atoms.", "Electrons between the atoms, as in an electride, count as an atom's unless the density has a maximum there.", "The values leave out spin–orbit coupling."], "values": {"mean_charges_e": {"Au": -0.48, "Sb": 0.55, "Te": -0.07}, "mean_basin_volumes_Å3": {"Au": 23.3, "Sb": 24.1, "Te": 28.4}}, "structure": {"cell": {"a": 4.128, "c": 5.131}, "sites": [["Au", "1a", 0, 0, 0], ["Sb", "1b", "1/3", "2/3", 0.2816], ["Te", "1c", "2/3", "1/3", 0.6923]], "relaxed_in": "r²SCAN+rVV10", "starting_structure": "a calculated one from the Alexandria database"}, "ground_state": {"method": "r²SCAN+rVV10", "program": "our DFT code", "energy_above_hull_meV_per_atom": 35, "magnetic_order": "none"}, "notes_on_the_results": {"notes": ["The remaining notes are on the crystal's structure and ground state.", "The crystal lies 35 meV per atom above another structure of this formula, one from OQMD in space group C2/c."]}, "run_times": {"this_property": ["Our DFT code, r²SCAN+rVV10 single point with Bader charges (3 atoms, 3,328 k-points): 43 s on 4 vCPUs (Intel Xeon)."]}}